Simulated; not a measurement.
{"formula": "NaBH4", "space_group": "P4_2/nmc", "property": "point defect", "of": {"defect": "Ca on Na's site"}, "method": {"name": "HSE06 supercell at one k-point, with the atoms held where r²SCAN left them after a search in PBEsol, and corrected for its size", "program": "VASP 6.6.1, with our DFT code for the band gap and the permittivities, and pydefect 0.10.1 for the correction"}, "notes": ["Charges from +1 to −1 were calculated, in a supercell of 96 atoms whose images lie 10.4 Å apart. There, at one mean-value k-point, away from Γ, VASP relaxed eleven defect structures with PBEsol, and then, with r²SCAN, the best at each charge that the defect held. A relaxation stops, often at its first step in the second functional, once it is predicted to gain under 4 meV more in the first or 8 meV in the second, and that gain is counted. One that runs out of steps may have up to 50 meV left. The size correction (after Kumagai and Oba) uses a static permittivity of 4.9 to 7.6 by axis.", "Only the nearest neighbours are listed, so longer bonds may be left out.", "The remaining notes are on the crystal's structure and ground state.", "The gap in r²SCAN is typically 20 to 30% too narrow, by our tests."], "caution": "Some of these results are doubtful; see the notes after them.", "values": {"host_band_gap_eV": 7.62, "stable_charges": [1, 0, -1], "transition_levels": [{"charges": "+1/0", "above_valence_band_eV": 6.59, "below_conduction_band_eV": 1.03}, {"charges": "0/-1", "above_valence_band_eV": 7.32, "below_conduction_band_eV": 0.3}]}, "structure": {"origin_choice": 2, "cell": {"a": 4.294, "c": 5.803}, "sites": [["Na", "2a", 0.75, 0.25, 0.75], ["B", "2b", 0.75, 0.25, 0.25], ["H", "8g", 0.25, 0.5175, 0.6295]], "relaxed_in": "r²SCAN", "starting_structure": "a calculated one from the Materials Project"}, "ground_state": {"method": "r²SCAN", "program": "our DFT code", "energy_above_hull_meV_per_atom": 0, "magnetic_order": "none"}, "notes_on_the_results": {"notes": ["VASP then ran HSE06 on three of the defect's structures and on the perfect cell, with the atoms held. Those are the states that were stable in r²SCAN or might become so, and the hybrid hasn't tested any other charge. The valence-band top is the perfect cell's highest level, moved by r²SCAN's step from its k-point to the true top, and the gap of 7.6 eV is HSE06's by our DFT code.", "As the Fermi level rises through the gap, the defect's charge goes from +1 to 0, then −1. (+1/0) lies 6.59 eV above the valence-band top and 1.03 eV below the conduction-band bottom. (0/−1) lies 7.32 eV above the valence-band top and 0.30 eV below the conduction-band bottom.", "Counting from the valence-band top, the study from r²SCAN's energies, in the same gap, has (+1/0) at 6.44 eV; (0/−1) at 7.18 eV.", "At a charge of +1, it has 12 H at 2.35 to 2.45 Å and 2 B at 2.83 Å, where Na had 12 H at 2.42 to 2.53 Å and 2 B at 2.90 Å. At a charge of 0, with one unpaired electron and 63% of the atoms' spin on one Ca, it has 12 H at 2.39 to 2.48 Å and 2 B at 2.86 Å, where Na had 12 H at 2.42 to 2.53 Å and 2 B at 2.90 Å. At a charge of −1, it has 12 H at 2.38 to 2.48 Å and 2 B at 2.86 Å, where Na had 12 H at 2.42 to 2.53 Å and 2 B at 2.90 Å.", "HSE06 often makes so wide a gap too narrow, by a few tenths of an eV or, in the widest, by over 2 eV, so levels may lie further from one edge or both than is given, and one just inside the true gap may be missed.", "The remaining notes are on the crystal's structure and ground state.", "The crystal's relaxation began in space group P-42_1c with 12 atoms in the primitive cell, and ended within 0.03 Å of the higher symmetry of space group P4_2/nmc."], "on_the_method": {"known_error": "Twenty donors' levels were 0.13 eV from measured ones on average, but the eight deeper than 0.1 eV were 0.3 off and the worst 1.2."}}, "run_times": {"this_property": ["Our DFT code, r²SCAN single point, 2 runs (12 atoms): 4 s (96 k-points) and 6 s (360 k-points) on 4 vCPUs (Intel Xeon).", "Our DFT code, HSE06 single point with band energies (12 atoms, 54 k-points, bands at 4 k-points): 17 s on 16 vCPUs (AMD EPYC).", "Our DFT code, r²SCAN single point with band energies (12 atoms, 245 k-points, bands at 4 k-points): 5 s on 4 vCPUs (Intel Xeon).", "Our DFT code, r²SCAN DFPT Γ-point phonons, permittivity and Born charges with their ground state (12 atoms, 96 k-points, further k-points of its own for the field's response): 15 s on 16 vCPUs (AMD EPYC).", "pydefect, finite-size charge corrections, 14 runs: 2 to 3 s each on 4 vCPUs (AMD EPYC), summing to 37 s.", "Its runs, timed or not, include those on the perfect crystal, and the semilocal search for the defect's structures."]}}